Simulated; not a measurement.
{"formula": "Mg5Pd2AuIn2", "space_group": "P4/mbm", "property": "optical response and colour of a metal", "method": {"name": "r²SCAN", "program": "dft", "known_error": "In our tests on 21 metals, its reflectance near 633 nm missed the measured one by 4 percentage points in the median, but by 19 to 28 in copper, TiN and AuAl₂, and in an earlier test by 38 in VN."}, "notes": ["The spectrum is that of independent particles, without local fields or spin–orbit coupling. The free electrons' damping isn't calculated, but taken as 0.1 eV. The transitions between bands are smeared by 0.1 eV, and their lifetimes, which would smooth peaks and dips, are left out.", "A reflectance is a flat surface's at normal incidence, and the colour is that of its mirror reflection in daylight. They and ε are means over polarisations. The film is free-standing and has that mean ε, and the sunlight is AM1.5G. The sphere is far smaller than the wavelength, and a value for a range is a mean over photon energy.", "The lowest plasmon is taken as the first energy at which ε₁ rises through zero with an ε₂ under 2, or under 5 if that zero is sharp. The strongest peak of energy loss can lie far higher. Over 8 eV ε₁ often grazes zero, so the plasmon can be many eV wide, and another zero could have counted. Its energy hasn't been tested against measurement."], "values": {"unscreened_plasma_energy_of_free_electrons_eV": 6.04, "least_unscreened_plasma_energy_over_polarisations_eV": 5.96, "polarisation_of_plasmon_and_onset": "none, as they are those of the mean ε", "lowest_plasmon_eV": 9.73, "interband_onset_eV": null, "reflectance_percent": {"450 nm": 76, "550 nm": 83, "633 nm": 84, "650 nm": 84}, "permittivity_at_633_nm": {"ε1": -23, "ε2": 12}, "interband_ε2": {"0.5 eV": 163, "0.75 eV": 80, "1 eV": 48, "1.25 eV": 32, "1.5 eV": 17, "2 eV": 11, "3 eV": 5.7, "5 eV": 2.7}, "plasmonic_quality_−ε1/ε2_at_633_nm": 1.9, "colour_CIELAB": {"L*": 93, "a*": -1, "b*": 4, "C*": 5}, "sunlight_absorbed_by_an_opaque_piece_percent": 16, "daylight_through_a_10_nm_film_percent": 28, "width_of_hyperbolic_range_eV": 0.0, "absorption_of_a_small_sphere_in_water_um2_per_um3": {"400 to 700 nm": 14, "700 to 1350 nm": 1.6}, "mean_interband_ε2_from_800_to_2500_nm": 58}, "structure": {"cell": {"a": 11.03, "c": 3.234}, "sites": [["Mg", "2c", 0, 0.5, 0.5], ["Mg", "8j", 0.0503, 0.1983, 0.5], ["Pd", "4g", 0.3648, 0.8648, 0], ["Au", "2a", 0, 0, 0], ["In", "4g", 0.1789, 0.6789, 0]], "relaxed_in": "r²SCAN", "starting_structure": "a calculated one from the Alexandria database"}, "ground_state": {"method": "r²SCAN", "program": "dft", "energy_above_hull_meV_per_atom": 81, "magnetic_order": "none"}, "notes_on_the_results": {"notes": ["The free electrons' plasma energy is 6.04 eV (6.0 across c and 6.2 along c). With the transitions between bands, the lowest plasmon lies at 9.73 eV, where the mean ε₁ rises through zero and ε₂, with the free electrons' part, is 1.1.", "The mean ε₂ of the transitions between bands is already over 1 at 0.3 eV, the lowest energy that is looked at, so no onset is given. A clear window, in which it stays under 1 just above the plasmon, is looked for only where the plasmon lies under 5 eV.", "At 633 nm, depending on the polarisation, it reflects 81% across c and 89% along c, a contrast of 9 points by the unrounded values.", "The absorption of a small sphere of it in water has no strong, clear peak between 0.5 and 5 eV, but rises to 196 μm² per μm³ by 5 eV. The sphere's plasmon needs ε₁ near −3.5 and a small ε₂."]}, "run_times": {"this_property": ["r²SCAN single point with independent-particle optics (20 atoms, 144 k-points, 72-point k-mesh for the optics, 266 bands, k·p interpolation between the k-points): 6.2 min on 4 vCPUs (Intel Xeon)."]}}